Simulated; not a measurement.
{"series": "Ions by the loss of H from the acids RCOOH, in the gas", "what_changes": "the group R", "about": "These values are gathered from the members' own records, and the series may have further members that aren't given here. A pair of members is compared in the methods that have both. The methods disagree on it if two put it in opposite orders, each by more than any stated margin, and it's otherwise too close to tell if one is within that margin. Signs are counted likewise. A percentage is null where the mean size is within the margin. Agreement between methods doesn't show that they're right.", "quantities": [{"quantity": "the threshold at 0 K of dissociative attachment, with the electron on what is lost, in eV", "methods_and_checks": ["A threshold is the least energy that an electron has to bring for the parts at rest, with no barrier or resonance calculated, and a negative one means that the step gives out energy. Single points in PySCF, in a triple-zeta basis with diffuse functions (quadruple zeta for CCSD(T)), on ωB97X-D3(BJ) structures, with a shared spin–orbit shift and, unless the value is vertical, zero-point energy. A member may never have been made. Each ion has the lowest form that any start reached. Other isomers weren't searched for, and may lie lower. Thresholds of attachment aren't checked against measurements."], "members": [{"member": "e⁻ + HCOOH → HOCO + H⁻", "ωB97M-V": 3.48, "PBE0-D3(BJ)": 3.52, "r²SCAN-D4": 3.39, "B2GP-PLYP-D3(BJ)": 3.65, "CCSD(T)": 3.53}, {"member": "e⁻ + HCOOH → O2CH + H⁻", "ωB97M-V": 3.99, "PBE0-D3(BJ)": 3.96, "r²SCAN-D4": 3.71, "B2GP-PLYP-D3(BJ)": 4.27, "CCSD(T)": 4.11}, {"member": "e⁻ + AcOH → CH2C(O)OH + H⁻", "ωB97M-V": 3.42, "PBE0-D3(BJ)": 3.46, "r²SCAN-D4": 3.28, "B2GP-PLYP-D3(BJ)": 3.6, "CCSD(T)": 3.48}, {"member": "e⁻ + AcOH → OAc + H⁻", "ωB97M-V": 3.91, "PBE0-D3(BJ)": 3.84, "r²SCAN-D4": 3.56, "B2GP-PLYP-D3(BJ)": 4.01, "CCSD(T)": 3.94}, {"member": "e⁻ + EtCOOH → CH3CH2CO2 + H⁻", "ωB97M-V": 3.93, "PBE0-D3(BJ)": 3.86, "r²SCAN-D4": 3.59, "B2GP-PLYP-D3(BJ)": 4.12, "CCSD(T)": 3.97}, {"member": "e⁻ + EtCOOH → CH3CHC(O)OH + H⁻", "ωB97M-V": 3.16, "PBE0-D3(BJ)": 3.17, "r²SCAN-D4": 3.0, "B2GP-PLYP-D3(BJ)": 3.36, "CCSD(T)": 3.26}, {"member": "e⁻ + nPrCOOH → CH3CH2CH2CO2 + H⁻", "ωB97M-V": 3.93, "PBE0-D3(BJ)": 3.85, "r²SCAN-D4": 3.58, "B2GP-PLYP-D3(BJ)": 4.07, "CCSD(T)": 3.96}, {"member": "e⁻ + nPrCOOH → CH3CH2CHC(O)OH + H⁻", "ωB97M-V": 3.19, "PBE0-D3(BJ)": 3.2, "r²SCAN-D4": 3.03, "B2GP-PLYP-D3(BJ)": 3.38, "CCSD(T)": 3.28}, {"member": "e⁻ + tBuCOOH → (CH3)3CCO2 + H⁻", "ωB97M-V": 3.89, "PBE0-D3(BJ)": 3.81, "r²SCAN-D4": 3.54, "B2GP-PLYP-D3(BJ)": 4.01, "CCSD(T)": 3.92}, {"member": "e⁻ + tBuCOOH → CH3C(CH2)(CH3)C(O)OH + H⁻", "ωB97M-V": 3.58, "PBE0-D3(BJ)": 3.6, "r²SCAN-D4": 3.42, "B2GP-PLYP-D3(BJ)": 3.75, "CCSD(T)": 3.62}, {"member": "e⁻ + CF3COOH → CF3CO2 + H⁻", "ωB97M-V": 4.09, "PBE0-D3(BJ)": 4.01, "r²SCAN-D4": 3.72, "B2GP-PLYP-D3(BJ)": 4.17, "CCSD(T)": 4.1}, {"member": "e⁻ + PhCOOH → C7H5O2 (SMILES [O]C(=O)c1ccccc1) + H⁻", "ωB97M-V": 3.93, "PBE0-D3(BJ)": 3.85, "r²SCAN-D4": 3.57, "B2GP-PLYP-D3(BJ)": 4.02, "CCSD(T)": 3.95}], "agreement": {"margin": 0.05, "all methods": {"on_each_member's_sign": {"agree": 12, "disagree": 0}, "on_each_pair's_order": {"agree": 51, "disagree": 1, "too_close_to_tell": 14}}, "PBE0-D3(BJ) against ωB97M-V": {"on_each_member's_sign": {"agree": 12, "disagree": 0}, "on_each_pair's_order": {"agree": 54, "disagree": 0, "too_close_to_tell": 12}, "mean_difference": -0.0308, "mean_absolute_difference_as_percent_of_the_mean_size": 1.4, "mean_absolute_difference_in_changes_between_members_as_percent_of_their_mean_size": 15.7}, "r²SCAN-D4 against ωB97M-V": {"on_each_member's_sign": {"agree": 12, "disagree": 0}, "on_each_pair's_order": {"agree": 53, "disagree": 0, "too_close_to_tell": 13}, "mean_difference": -0.259, "mean_absolute_difference_as_percent_of_the_mean_size": 7.0, "mean_absolute_difference_in_changes_between_members_as_percent_of_their_mean_size": 32.8}, "B2GP-PLYP-D3(BJ) against ωB97M-V": {"on_each_member's_sign": {"agree": 12, "disagree": 0}, "on_each_pair's_order": {"agree": 52, "disagree": 1, "too_close_to_tell": 13}, "mean_difference": 0.159, "mean_absolute_difference_as_percent_of_the_mean_size": 4.3, "mean_absolute_difference_in_changes_between_members_as_percent_of_their_mean_size": 17.6}, "CCSD(T) against ωB97M-V": {"on_each_member's_sign": {"agree": 12, "disagree": 0}, "on_each_pair's_order": {"agree": 53, "disagree": 0, "too_close_to_tell": 13}, "mean_difference": 0.0517, "mean_absolute_difference_as_percent_of_the_mean_size": 1.4, "mean_absolute_difference_in_changes_between_members_as_percent_of_their_mean_size": 10.5}}}, {"quantity": "the threshold at 0 K of dissociative ionisation, in eV", "methods_and_checks": ["A threshold is the least energy that an electron has to bring for the parts at rest, with no barrier or resonance calculated, and a negative one means that the step gives out energy. Single points in PySCF, in a triple-zeta basis with diffuse functions (quadruple zeta for CCSD(T)), on ωB97X-D3(BJ) structures, with a shared spin–orbit shift and, unless the value is vertical, zero-point energy. A member may never have been made. Each ion has the lowest form that any start reached. Other isomers weren't searched for, and may lie lower. The check that follows covers only the members that are marked as within it. On 16 measured thresholds of dissociative ionisation (of halomethanes, three hydrides and three carbonyls), ωB97M-V is off by a mean of 0.25 eV (2.1%), which passes the limit of 3% that was set beforehand, as do its trends."], "members": [{"member": "e⁻ + HCOOH → HOCO⁺ + H + 2 e⁻", "note": "It's within the check.", "ωB97M-V": 12.2, "PBE0-D3(BJ)": 12.19, "r²SCAN-D4": 12.19, "B2GP-PLYP-D3(BJ)": 12.14, "CCSD(T)": 12.25}, {"member": "e⁻ + HCOOH → O2CH⁺ (rearranged) + H + 2 e⁻", "note": "O2CH⁺ has 1 stretched or broken C–H bond (1.91 Å) and 1 new O–H contact at a bonding distance (0.99 Å). So this value isn't comparable with an intact ion's.", "ωB97M-V": 12.2, "PBE0-D3(BJ)": 12.19, "r²SCAN-D4": 12.19, "B2GP-PLYP-D3(BJ)": 12.14, "CCSD(T)": 12.25}, {"member": "e⁻ + AcOH → CH2C(O)OH⁺ (rearranged) + H + 2 e⁻", "note": "CH2C(O)OH⁺ has 1 stretched or broken C–O bond (2.34 Å) and 1 new C–O contact at a bonding distance (1.37 Å). So this value isn't comparable with an intact ion's.", "ωB97M-V": 12.33, "PBE0-D3(BJ)": 12.4, "r²SCAN-D4": 12.43, "B2GP-PLYP-D3(BJ)": 12.27, "CCSD(T)": 12.33}, {"member": "e⁻ + AcOH → OAc⁺ (rearranged) + H + 2 e⁻", "note": "OAc⁺ has 1 stretched or broken C–C bond (2.47 Å) and 1 new C–O contact at a bonding distance (1.56 Å). So this value isn't comparable with an intact ion's.", "ωB97M-V": 12.28, "PBE0-D3(BJ)": 12.3, "r²SCAN-D4": 12.26, "B2GP-PLYP-D3(BJ)": 12.14, "CCSD(T)": 12.32}, {"member": "e⁻ + EtCOOH → CH3CH2CO2⁺ (rearranged) + H + 2 e⁻", "note": "CH3CH2CO2⁺ has 1 stretched or broken C–H bond (1.98 Å), 1 stretched or broken C–O bond (2.51 Å), 1 new C–O contact at a bonding distance (1.41 Å) and 1 new O–H contact at a bonding distance (0.96 Å). So this value isn't comparable with an intact ion's.", "ωB97M-V": 11.62, "PBE0-D3(BJ)": 11.67, "r²SCAN-D4": 11.7, "B2GP-PLYP-D3(BJ)": 11.54, "CCSD(T)": 11.62}, {"member": "e⁻ + EtCOOH → CH3CHC(O)OH⁺ + H + 2 e⁻", "note": "It's within the check.", "ωB97M-V": 12.38, "PBE0-D3(BJ)": 12.28, "r²SCAN-D4": 12.26, "B2GP-PLYP-D3(BJ)": 12.37, "CCSD(T)": 12.5}, {"member": "e⁻ + nPrCOOH → CH3CH2CH2CO2⁺ (as loosely held pieces) + H + 2 e⁻", "note": "CH3CH2CH2CO2⁺ has 1 stretched or broken C–H bond (1.97 Å), 1 stretched or broken C–C bond (4.23 Å) and 1 new C–H contact at a bonding distance (1.12 Å). Without the long bonds, its pieces are C3H7 (Hirshfeld charge +0.93) and CO2 (Hirshfeld charge +0.07). So this value isn't comparable with an intact ion's."}, {"member": "e⁻ + nPrCOOH → CH3CH2CHC(O)OH⁺ (rearranged) + H + 2 e⁻", "note": "CH3CH2CHC(O)OH⁺ has 1 stretched or broken C–H bond (2.61 Å) and 1 new O–H contact at a bonding distance (0.97 Å). So this value isn't comparable with an intact ion's.", "ωB97M-V": 10.57, "PBE0-D3(BJ)": 10.46, "r²SCAN-D4": 10.44, "B2GP-PLYP-D3(BJ)": 10.54, "CCSD(T)": 10.7}, {"member": "e⁻ + tBuCOOH → (CH3)3CCO2⁺ (as loosely held pieces) + H + 2 e⁻", "note": "(CH3)3CCO2⁺ has 1 stretched or broken C–C bond (3.99 Å). Without the long bond, its pieces are C4H9 (Hirshfeld charge +0.93) and CO2 (Hirshfeld charge +0.07). So this value isn't comparable with an intact ion's.", "ωB97M-V": 10.22, "PBE0-D3(BJ)": 10.17, "r²SCAN-D4": 10.03, "B2GP-PLYP-D3(BJ)": 10.09, "CCSD(T)": 10.42}, {"member": "e⁻ + tBuCOOH → CH3C(CH2)(CH3)C(O)OH⁺ (rearranged) + H + 2 e⁻", "note": "CH3C(CH2)(CH3)C(O)OH⁺ has 1 stretched or broken C–C bond (2.49 Å) and 1 new C–C contact at a bonding distance (1.55 Å). So this value isn't comparable with an intact ion's."}, {"member": "e⁻ + CF3COOH → CF3CO2⁺ (as loosely held pieces) + H + 2 e⁻", "note": "CF3CO2⁺ has 1 stretched or broken C–C bond (3.49 Å). Without the long bond, its pieces are CO2 (Hirshfeld charge +0.12) and CF3 (Hirshfeld charge +0.88). So this value isn't comparable with an intact ion's.", "ωB97M-V": 12.27, "PBE0-D3(BJ)": 12.27, "r²SCAN-D4": 12.17, "B2GP-PLYP-D3(BJ)": 12.15, "CCSD(T)": 12.35}, {"member": "e⁻ + PhCOOH → C7H5O2⁺ (from the SMILES [O]C(=O)c1ccccc1) (rearranged) + H + 2 e⁻", "note": "C7H5O2⁺ (from the SMILES [O]C(=O)c1ccccc1) has 1 stretched or broken C–C bond (2.41 Å) and 1 new O–C contact at a bonding distance (1.54 Å). So this value isn't comparable with an intact ion's.", "ωB97M-V": 11.99, "PBE0-D3(BJ)": 12.01, "r²SCAN-D4": 11.95, "B2GP-PLYP-D3(BJ)": 11.93, "CCSD(T)": 12.1}]}, {"quantity": "the threshold at 0 K of dissociative attachment, with the electron on what remains, in eV", "methods_and_checks": ["A threshold is the least energy that an electron has to bring for the parts at rest, with no barrier or resonance calculated, and a negative one means that the step gives out energy. Single points in PySCF, in a triple-zeta basis with diffuse functions (quadruple zeta for CCSD(T)), on ωB97X-D3(BJ) structures, with a shared spin–orbit shift and, unless the value is vertical, zero-point energy. A member may never have been made. Each ion has the lowest form that any start reached. Other isomers weren't searched for, and may lie lower. Thresholds of attachment aren't checked against measurements."], "members": [{"member": "e⁻ + HCOOH → HOCO⁻ + H", "ωB97M-V": 2.72, "PBE0-D3(BJ)": 2.83, "r²SCAN-D4": 2.79, "B2GP-PLYP-D3(BJ)": 2.76, "CCSD(T)": 2.74}, {"member": "e⁻ + HCOOH → O2CH⁻ + H", "ωB97M-V": 1.26, "PBE0-D3(BJ)": 1.21, "r²SCAN-D4": 1.18, "B2GP-PLYP-D3(BJ)": 1.17, "CCSD(T)": 1.25}, {"member": "e⁻ + AcOH → CH2C(O)OH⁻ + H", "ωB97M-V": 2.43, "PBE0-D3(BJ)": 2.4, "r²SCAN-D4": 2.37, "B2GP-PLYP-D3(BJ)": 2.4, "CCSD(T)": 2.44}, {"member": "e⁻ + AcOH → OAc⁻ + H", "ωB97M-V": 1.44, "PBE0-D3(BJ)": 1.4, "r²SCAN-D4": 1.37, "B2GP-PLYP-D3(BJ)": 1.36, "CCSD(T)": 1.42}, {"member": "e⁻ + EtCOOH → CH3CH2CO2⁻ + H", "ωB97M-V": 1.42, "PBE0-D3(BJ)": 1.39, "r²SCAN-D4": 1.35, "B2GP-PLYP-D3(BJ)": 1.34, "CCSD(T)": 1.39}, {"member": "e⁻ + EtCOOH → CH3CHC(O)OH⁻ + H", "ωB97M-V": 2.45, "PBE0-D3(BJ)": 2.39, "r²SCAN-D4": 2.36, "B2GP-PLYP-D3(BJ)": 2.41, "CCSD(T)": 2.45}, {"member": "e⁻ + nPrCOOH → CH3CH2CH2CO2⁻ + H", "ωB97M-V": 1.38, "PBE0-D3(BJ)": 1.34, "r²SCAN-D4": 1.3, "B2GP-PLYP-D3(BJ)": 1.3, "CCSD(T)": 1.35}, {"member": "e⁻ + nPrCOOH → CH3CH2CHC(O)OH⁻ + H", "ωB97M-V": 2.38, "PBE0-D3(BJ)": 2.32, "r²SCAN-D4": 2.28, "B2GP-PLYP-D3(BJ)": 2.33, "CCSD(T)": 2.37}, {"member": "e⁻ + tBuCOOH → (CH3)3CCO2⁻ + H", "ωB97M-V": 1.31, "PBE0-D3(BJ)": 1.28, "r²SCAN-D4": 1.22, "B2GP-PLYP-D3(BJ)": 1.24, "CCSD(T)": 1.28}, {"member": "e⁻ + tBuCOOH → CH3C(CH2)(CH3)C(O)OH⁻ (rearranged) + H", "note": "CH3C(CH2)(CH3)C(O)OH⁻ has 1 stretched or broken O–H bond (2.57 Å) and 1 new C–H contact at a bonding distance (1.10 Å). So this value isn't comparable with an intact ion's.", "ωB97M-V": 1.31, "PBE0-D3(BJ)": 1.28, "r²SCAN-D4": 1.22, "B2GP-PLYP-D3(BJ)": 1.24, "CCSD(T)": 1.28}, {"member": "e⁻ + CF3COOH → CF3CO2⁻ + H", "ωB97M-V": 0.4, "PBE0-D3(BJ)": 0.37, "r²SCAN-D4": 0.33, "B2GP-PLYP-D3(BJ)": 0.31, "CCSD(T)": 0.39}, {"member": "e⁻ + PhCOOH → C7H5O2⁻ (from the SMILES [O]C(=O)c1ccccc1) + H", "ωB97M-V": 1.11, "PBE0-D3(BJ)": 1.08, "r²SCAN-D4": 1.05, "B2GP-PLYP-D3(BJ)": 1.03, "CCSD(T)": 1.07}], "agreement": {"margin": 0.05, "all methods": {"on_each_member's_sign": {"agree": 12, "disagree": 0}, "on_each_pair's_order": {"agree": 59, "disagree": 0, "too_close_to_tell": 7}}, "PBE0-D3(BJ) against ωB97M-V": {"on_each_member's_sign": {"agree": 12, "disagree": 0}, "on_each_pair's_order": {"agree": 59, "disagree": 0, "too_close_to_tell": 7}, "mean_difference": -0.0267, "mean_absolute_difference_as_percent_of_the_mean_size": 2.8, "mean_absolute_difference_in_changes_between_members_as_percent_of_their_mean_size": 4.6}, "r²SCAN-D4 against ωB97M-V": {"on_each_member's_sign": {"agree": 12, "disagree": 0}, "on_each_pair's_order": {"agree": 59, "disagree": 0, "too_close_to_tell": 7}, "mean_difference": -0.0658, "mean_absolute_difference_as_percent_of_the_mean_size": 4.7, "mean_absolute_difference_in_changes_between_members_as_percent_of_their_mean_size": 4.8}, "B2GP-PLYP-D3(BJ) against ωB97M-V": {"on_each_member's_sign": {"agree": 12, "disagree": 0}, "on_each_pair's_order": {"agree": 59, "disagree": 0, "too_close_to_tell": 7}, "mean_difference": -0.06, "mean_absolute_difference_as_percent_of_the_mean_size": 4.1, "mean_absolute_difference_in_changes_between_members_as_percent_of_their_mean_size": 4.7}, "CCSD(T) against ωB97M-V": {"on_each_member's_sign": {"agree": 12, "disagree": 0}, "on_each_pair's_order": {"agree": 59, "disagree": 0, "too_close_to_tell": 7}, "mean_difference": -0.015, "mean_absolute_difference_as_percent_of_the_mean_size": 1.2, "mean_absolute_difference_in_changes_between_members_as_percent_of_their_mean_size": 2.7}}}]}